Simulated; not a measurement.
{"formula": "Na2SrMg(PO4)2", "space_group": "C2/c", "property": "electronic permittivity and Born charges", "method": {"name": "HSE06 perturbation theory, with the ions held, on the structure from r²SCAN", "program": "dft", "known_error": "In our tests of HSE06 on 19 crystals without moments, the electronic permittivity was typically 2% from the measured one, and at worst 35% too low."}, "notes": ["The indices and the reflectance, at normal incidence, hold well below the gap and above the vibrations, and the polarisability is by Clausius and Mossotti's relation. A single permittivity is a mean over directions, and the single index and the reflectance follow from the mean electronic permittivity. The principal indices are listed lowest first, and the birefringence is their spread.", "Tensors have x along a and y in the plane of a and b, and a Born tensor is that of the atom at its site's listed position, with a row for each direction of the field. An element's sites are numbered in the structure's order.", "The structure's stability wasn't tested in HSE06.", "The remaining notes are on the crystal's structure and ground state.", "The gap in r²SCAN is typically 20 to 30% too narrow, by our tests."], "values": {"electronic_permittivity": 2.57, "refractive_index": 1.6, "principal_refractive_indices": [1.6, 1.605, 1.607], "birefringence": 0.007, "reflectance_below_the_gap": 0.054, "electronic_polarisability_Å3_per_formula_unit": 13.3, "electronic_permittivity_tensor": [[2.58, 0, 0], [0, 2.58, 0], [0, 0, 2.56]], "born_charges_e": [{"site": "Na", "mean": 1.13, "tensor": [[1.1, 0.01, 0], [-0.01, 1.1, -0.01], [0, -0.02, 1.19]]}, {"site": "Sr", "mean": 2.49, "tensor": [[2.57, 0, -0.01], [0, 2.56, 0], [0, 0, 2.34]]}, {"site": "Mg", "mean": 2.34, "tensor": [[2.29, 0.07, 0], [-0.09, 2.31, 0.05], [-0.01, -0.14, 2.42]]}, {"site": "P", "mean": 3.26, "tensor": [[3.29, -0.09, -0.02], [0.04, 3.38, 0.06], [-0.01, -0.01, 3.1]]}, {"site": "O1", "mean": -1.75, "tensor": [[-1.61, -0.59, -0.13], [-0.59, -2.17, -0.19], [-0.13, -0.14, -1.46]]}, {"site": "O2", "mean": -1.73, "tensor": [[-1.46, -0.46, -0.21], [-0.44, -2.09, -0.41], [-0.18, -0.43, -1.63]]}, {"site": "O3", "mean": -1.59, "tensor": [[-1.36, -0.12, -0.02], [-0.12, -1.39, 0.23], [-0.02, 0.19, -2.03]]}, {"site": "O4", "mean": -1.73, "tensor": [[-2.39, 0.14, 0.38], [0.13, -1.26, -0.05], [0.35, -0.01, -1.55]]}]}, "structure": {"cell": {"a": 9.068, "b": 5.297, "c": 13.475, "beta": 89.94}, "sites": [["Na", "8f", 0.1674, 0.4767, 0.4111], ["Sr", "4e", 0, 0.9408, 0.25], ["Mg", "4a", 0, 0, 0], ["P", "8f", 0.1672, 0.4798, 0.1328], ["O", "8f", 0.0711, 0.2464, 0.1093], ["O", "8f", 0.1012, 0.2878, 0.5788], ["O", "8f", 0.1726, 0.4674, 0.7437], ["O", "8f", 0.1764, 0.065, 0.909]], "relaxed_in": "r²SCAN", "starting_structure": "a calculated one from the Open Quantum Materials Database"}, "ground_state": {"method": "r²SCAN", "program": "dft", "energy_above_hull_meV_per_atom": 0, "magnetic_order": "none"}, "run_times": {"this_property": ["HSE06 single point (28 atoms, 9 k-points): 10 s on 16 vCPUs (AMD EPYC).", "HSE06 DFPT permittivity and Born charges with their ground state (28 atoms, 9 k-points, further k-points of its own for the field's response): 81 s on 16 vCPUs (AMD EPYC).", "Together these used 24 vCPU-minutes."]}}